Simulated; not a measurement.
{"formula": "PbTiO3", "space_group": "C2/c", "property": "point defect", "of": {"defect": "Nb on Ti's site", "site": ["Ti", "4e", 0, 0.6977, 0.25]}, "method": {"name": "DD-RSH-CAM supercell at one k-point, with the atoms held where r²SCAN left them after a search in PBEsol, and corrected for its size", "program": "VASP 6.6.1, with our DFT code for the band gap and the permittivities, and pydefect 0.10.1 for the correction", "known_error": "Seventeen donors' levels were 0.19 eV from measured ones on average, but the six deeper than 0.1 eV were 0.4 off and the worst 1.7."}, "notes": ["Charges from +1 to −1 were calculated, in a supercell of 60 atoms whose images lie 9.5 Å apart. There, at one mean-value k-point, away from Γ, VASP relaxed twelve defect structures with PBEsol, and then, with r²SCAN, the best at each charge that the defect held. A relaxation stops, often at its first step in the second functional, once it is predicted to gain under 4 meV more in the first or 8 meV in the second, and that gain is counted. One that runs out of steps may have up to 50 meV left. The size correction (after Kumagai and Oba) uses a static permittivity of 22 to 56 by axis. Of two sites it is on the one that is lowest at a charge of +1, by 0.05 eV in PBEsol. Its other charges were started only there, and on another site its levels may differ.", "Each charge's spin was chosen at a k-point that splits degenerate levels, and in PBEsol unless another came close there, so a higher one may be the true one. Only the nearest neighbours are listed, so longer bonds may be left out.", "The remaining notes are on the crystal's structure and ground state.", "In a wide-gap oxide of Ti, V, Nb, Ta, Mo or W, the gap in r²SCAN is typically 0 to 15% below the measured edge of absorption, by our tests."], "caution": "Some of these results are doubtful; see the notes after them.", "structure": {"cell": {"a": 10.282, "b": 11.968, "c": 5.163, "beta": 88.39}, "sites": [["Pb", "8f", 0.1973, 0.1523, 0.2499], ["Ti", "4e", 0, 0.4304, 0.25], ["Ti", "4e", 0, 0.6977, 0.25], ["O", "8f", 0.0962, 0.4388, 0.9158], ["O", "8f", 0.102, 0.323, 0.4198], ["O", "8f", 0.1381, 0.2159, 0.8516]], "relaxed_in": "r²SCAN", "starting_structure": "a calculated one from the Alexandria database"}, "values": {"host_band_gap_eV": 4.75, "stable_charges": [1, 0, -1], "transition_levels": [{"charges": "+1/0", "above_valence_band_eV": 3.63, "below_conduction_band_eV": 1.11}, {"charges": "0/-1", "above_valence_band_eV": 4.65, "below_conduction_band_eV": 0.1}]}, "ground_state": {"method": "r²SCAN", "program": "our DFT code", "energy_above_hull_meV_per_atom": 44, "magnetic_order": "none"}, "notes_on_the_results": {"notes": ["VASP then ran DD-RSH-CAM on four of the defect's structures and on the perfect cell, with the atoms held. Those are the states that were stable in r²SCAN or might become so, with any other spin that lay lowest in PBEsol but that neither of the two could hold, and the hybrid hasn't tested any other charge. The valence-band top is the perfect cell's highest level, moved by r²SCAN's step from its k-point to the true top, and the gap of 4.7 eV is DD-RSH-CAM's by our DFT code. These values leave out spin–orbit coupling, which narrows the ground state's gap by 0.09 eV. DD-RSH-CAM's share of exact exchange falls from 100% at short range to 20% at long range, which is the inverse of the crystal's electronic permittivity, and is half way between at 0.4 Å. Where a band edge is made of d levels whose shell isn't full, DD-RSH-CAM's gap can be far too wide: by 1 to 3 eV in the monoxides from MnO to NiO (Liu et al., 2020, J. Phys.: Condens. Matter 32, 015502). In our tests it is 0.7 eV too wide in TiO₂, whose shell is empty, and in LiCoO₂, whose cobalt has no moment, it is 6.5 eV where HSE06 gives 4.2.", "As the Fermi level rises through the gap, the defect's charge goes from +1 to 0, then −1. (+1/0) lies 3.63 eV above the valence-band top and 1.11 eV below the conduction-band bottom. (0/−1) lies 4.65 eV above the valence-band top and 0.10 eV below the conduction-band bottom.", "Counting from the valence-band top, the study from r²SCAN's energies, in HSE06's gap of 3.9 eV, has (+1/0) at 3.22 eV; (0/−1) unsettled at 3.62 eV. That puts (+1/0) 0.63 eV below HSE06's conduction-band bottom. That study's energy at a charge of 0 isn't plain r²SCAN's, whose self-interaction tends to spread a carrier. The trapped electron's energy is taken from its orbital, as calculated in the same structure without that carrier.", "At a charge of +1, it has 6 O at 1.90 to 2.15 Å, where Ti had 6 O at 1.84 to 2.10 Å. At a charge of 0, with one unpaired electron and 92% of the atoms' spin on one Ti, it has 6 O at 1.89 to 2.17 Å, where Ti had 6 O at 1.84 to 2.10 Å. At a charge of −1, it has 6 O at 1.89 to 2.20 Å, where Ti had 6 O at 1.84 to 2.10 Å.", "At a charge of 0, DD-RSH-CAM leaves a force of 1.5 eV/Å, net of any in the perfect cell, on an atom, so that state might gain up to some tenths of an eV by relaxing. With self-interaction taken out, the study in r²SCAN traps an electron 0.63 eV from the conduction-band bottom, at a charge of 0. Methods can differ by half an eV or more on such a carrier, even on one structure.", "Where Nb has a partly filled d or f shell, its levels are less sure, since its structures and spins come from semilocal functionals, and a hybrid too can misplace such a shell. At a charge of −1 the extra electrons spread widely from each of the search's usual starting structures that settled in PBEsol, whose conduction band lies too low. So four distorted starting structures were relaxed again at a k-point where that band lies 0.08 eV higher. The lowest structure that kept those electrons localised was relaxed in r²SCAN at the usual k-point, and kept them there too.", "The level (0/−1) lies so near the conduction-band bottom that the charge −1 may not be stable. In the study in r²SCAN, the last electron at a charge of −1 is bound hardly more deeply, if at all, than one that traps itself in the perfect crystal, which gains 0.45 eV with its self-interaction avoided. So it may belong or pass to the host, and that charge may not be stable.", "The remaining notes are on the crystal's structure and ground state.", "The crystal's relaxation moved far from the starting structure.", "The crystal lies 44 meV per atom above another structure of this formula, a measured one (COD 2107521) in space group P4mm."]}, "run_times": {"this_property": ["Our DFT code, r²SCAN DFPT permittivity and Born charges with their ground state (20 atoms, 30 k-points, further k-points of its own for the field's response): 13 s on 16 vCPUs (AMD EPYC).", "Our DFT code, RPA@r²SCAN dielectric matrix at one q-point with its ground state (20 atoms, 2 k-points, 1,324 empty bands, 150 eV screening cutoff): 49 s on 16 vCPUs (Intel Xeon).", "Our DFT code, DD-RSH-CAM single point (20 atoms, 16 k-points): 73 s on 16 vCPUs (Intel Xeon).", "Our DFT code, DD-RSH-CAM's screened stand-in single point with band energies (20 atoms, 16 k-points, bands at 3 k-points): 3.1 min on 16 vCPUs (Intel Xeon).", "Our DFT code, r²SCAN single point (20 atoms, 30 k-points): 6 s on 4 vCPUs (AMD EPYC).", "Our DFT code, HSE06 single point with band energies (20 atoms, 16 k-points, bands at 3 k-points): 80 s on 16 vCPUs (Intel Xeon).", "Our DFT code, r²SCAN single point with band energies (20 atoms, 54 k-points, bands at 4 k-points): 16 s on 4 vCPUs (Intel Xeon).", "Our DFT code, r²SCAN DFPT Γ-point phonons, permittivity and Born charges with their ground state (20 atoms, 30 k-points, further k-points of its own for the field's response): 29 s on 16 vCPUs (AMD EPYC).", "pydefect, finite-size charge corrections, 21 runs: 2 to 3 s each on 4 vCPUs, summing to 46 s.", "Its runs, timed or not, include those on the perfect crystal, and the semilocal search for the defect's structures."]}}